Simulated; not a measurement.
{"formula": "SmNiAs", "space_group": "P-6m2", "property": "plasma frequency and Fermi velocity", "method": {"name": "r²SCAN", "program": "Our DFT code and BoltzTraP2 26.3.1", "known_error": "In our tests on 28 metals, its plasma frequencies missed the measured ones by 13% in the median and were mostly too high, most of all in the magnets Fe and FeSn, at 1.7 and 2.6 times the measured."}, "notes": ["BoltzTraP2 interpolated the bands from 270 irreducible k-points. The sums over the Fermi surface are at 300 K, without spin–orbit coupling. The plasma frequency is Drude's, unscreened. All electrons are taken to have one mean free path λ, which isn't calculated. Correlations that make electrons heavier are left out.", "The remaining notes are on the crystal's structure and ground state.", "A real form can lie above another if it is made at high pressure or temperature. DFT can also misrank two forms, as r²SCAN puts rutile above anatase, and hcp Co above bcc.", "Sm is calculated as trivalent, with its 4f electrons held in the core, so their moment and levels are left out. Its PAW file is pslibrary's, regenerated with an added f projector that was set by agreement with VASP."], "caution": "The crystal's structure or ground state is in some doubt; see the notes after the results.", "values": {"plasma_frequency_eV": 3.53, "rms_fermi_velocity_1e5_m_per_s": 3.98, "resistivity_times_mean_free_path_1e-16_ohm_m2": 17.9, "lowest_plasma_frequency_eV": 3.31, "highest_plasma_frequency_eV": 3.63, "resistivity_times_mean_free_path_along_best_axis_1e-16_ohm_m2": 15.6, "resistivity_times_mean_free_path_along_worst_axis_1e-16_ohm_m2": 19.4}, "structure": {"cell": {"a": 4.056, "c": 4.007}, "sites": [["Sm", "1a", 0, 0, 0], ["Ni", "1d", "1/3", "2/3", 0.5], ["As", "1f", "2/3", "1/3", 0.5]], "relaxed_in": "r²SCAN", "starting_structure": "a calculated one from the Materials Project"}, "ground_state": {"method": "r²SCAN", "program": "our DFT code", "energy_above_hull_meV_per_atom": 45, "magnetic_order_without_4f_moments": "none"}, "notes_on_the_results": {"notes": ["The plasma frequency is 3.63 eV in the ab plane and 3.31 along c, with a root mean square of 3.53. On their own k-mesh, these sums have 0.57 states per eV and atom at the Fermi level.", "The resistivity times λ is 19.4 × 10⁻¹⁶ Ω m² in the ab plane and 15.6 along c, with a harmonic mean of 17.9.", "The remaining notes are on the crystal's structure and ground state.", "Another structure of this formula, one built by analogy with a form of SmPdAs, in space group P6_3/mmc, lies 9 meV per atom below the crystal."]}, "run_times": {"this_property": ["Our DFT code, r²SCAN single point with band energies, 3 runs (3 atoms, 10×10×10 k-mesh): from 12 s (bands at 133 k-points) to 16 s (bands at 320 k-points) on 4 vCPUs (AMD EPYC), summing to 40 s.", "BoltzTraP2, band interpolation and Boltzmann transport, 2 runs (3 atoms, 3 bands): 6 s (133 irreducible k-points) and 6 s (270 irreducible k-points) on 4 vCPUs (AMD EPYC).", "Together these used 3.5 vCPU-minutes."]}}